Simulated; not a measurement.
{"formula": "C2H6CsNO4S2", "space_group": "P2_1/c", "property": "spin–orbit splittings at the band edges", "method": {"name": "r²SCAN with spin–orbit coupling", "program": "dft", "known_error": "In our tests on 11 semiconductors with no atom heavier than tellurium, r²SCAN's split-off energies were typically 5% under the measured ones (in Carrier and Wei, arXiv:cond-mat/0403409), while its gaps are usually too narrow, and its spin splittings have had only one test against measurement (Sakano et al., arXiv:1205.3005)."}, "notes": ["The bands, and so the gap, were made self-consistent with spin–orbit coupling, with no atom moved.", "The crystal has an inversion, which with time reversal keeps every level twofold, so no band's spins are split.", "The remaining notes are on the crystal's structure and ground state.", "The gap in r²SCAN+rVV10 is typically 20 to 30% too narrow, by our tests."], "structure": {"cell": {"a": 8.23, "b": 10.515, "c": 10.56, "beta": 118.25}, "sites": [["Cs", "4e", 0.2171, 0.0188, 0.4122], ["C", "4e", 0.1005, 0.674, 0.4354], ["C", "4e", 0.4652, 0.1221, 0.133], ["O", "4e", 0.0066, 0.6459, 0.6364], ["O", "4e", 0.1186, 0.6442, 0.108], ["O", "4e", 0.3246, 0.1737, 0.6813], ["O", "4e", 0.492, 0.6853, 0.1147], ["N", "4e", 0.3388, 0.6707, 0.722], ["H", "4e", 0.0315, 0.2157, 0.1407], ["H", "4e", 0.0979, 0.5705, 0.4284], ["H", "4e", 0.2121, 0.7127, 0.4192], ["H", "4e", 0.3411, 0.0687, 0.1109], ["H", "4e", 0.4137, 0.5611, 0.315], ["H", "4e", 0.4529, 0.1652, 0.0349], ["S", "4e", 0.1371, 0.7178, 0.6087], ["S", "4e", 0.5142, 0.7457, 0.2468]], "relaxed_in": "r²SCAN+rVV10", "starting_structure": "a measured one from the Crystallography Open Database"}, "values": {"r²SCAN_gap_without_the_coupling_eV": 6.42, "r²SCAN_gap_with_the_coupling_eV": 6.42, "valence_top_at": "Γ", "conduction_bottom_at": "Γ", "valence_spin_splitting_meV": 0, "valence_spin_splitting_coefficient_α_eV_Å": 0, "conduction_spin_splitting_meV": 0, "conduction_spin_splitting_coefficient_α_eV_Å": 0}, "ground_state": {"method": "r²SCAN+rVV10", "program": "dft", "energy_above_hull_meV_per_atom": 210, "magnetic_order": "none"}, "notes_on_the_results": {"notes": ["Without the coupling, neither edge is a threefold level that lies clear of the other bands, so no split-off energy is given."]}, "run_times": {"this_property": ["r²SCAN single point, 2 runs (64 atoms): 8 s (16 k-points) and 19 s (48 k-points) on 16 vCPUs (AMD EPYC).", "r²SCAN single point with band energies, 2 runs (64 atoms, 16 k-points): 13 s (bands at 5 k-points) and 41 s (bands at 62 k-points) on 16 vCPUs (AMD EPYC).", "r²SCAN+SOC single point with band energies (64 atoms, 16 k-points, with a search for the band edges over many further k-points): 43 s on 16 vCPUs (AMD EPYC).", "Together these used 33 vCPU-minutes."]}}